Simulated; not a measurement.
{"formula": "Bi2MgTiO6", "space_group": "P1", "property": "refractive index and optical absorption", "method": {"name": "r²SCAN by independent particles, moved to HSE06's gap, without excitons, local fields, phonons or spin–orbit coupling", "program": "dft", "known_error": "In our tests on 54 crystals with direct gaps over 1.2 eV, it missed the refractive index measured below the gap by 3% on average, while Abbe numbers were about a quarter too high, and absorption near the edge was often only half the measured."}, "notes": ["If p, d or f levels of Bi form a band edge, spin–orbit coupling mixes them, which can brighten a weak or forbidden transition, though not one that parity forbids, and can shrink the spread between polarisations.", "The onsets share the error of HSE06's gap. In our tests on 25 oxides of early transition metals to which it gave 2 to 4 eV, HSE06 missed the measured gap, mostly an edge of absorption, by 0.4 eV on average, and was usually too wide.", "Coordinates of k are in the reciprocal axes of the conventional cell.", "The remaining notes are on the crystal's structure and ground state.", "With spin–orbit coupling a gap in r²SCAN is usually too narrow, so it needn't be nearer the real one than the gap without."], "caution": "Some of these results are doubtful; see the notes after them.", "values": {"refractive_index_at_long_wavelengths": 2.21, "electronic_permittivity": 4.9, "refractive_index_at_589_nm": 2.29, "refractive_index_at_589_nm_by_polarisation": {"at 61° from a": 2.22, "at 22° from b": 2.31, "at 29° from a": 2.33}, "birefringence_at_long_wavelengths": 0.1, "birefringence_at_589_nm": 0.116, "abbe_number": 23, "onset_of_direct_absorption_at_1_per_μm_eV": 4.39, "onset_above_band_gap_eV": 1.05, "onset_of_direct_absorption_at_10_per_μm_eV": 4.66, "direct_absorption_at_589_nm_per_μm": 0, "efficiency_of_an_ideal_solar_cell_0.5_μm_thick_by_direct_absorption_percent": 0.0}, "structure": {"cell": {"a": 5.42, "b": 5.426, "c": 5.935, "alpha": 62.75, "beta": 64.53, "gamma": 88.65}, "sites": [["Bi", "1a", 0, 0, 0], ["Bi", "1a", 0.4697, 0.5579, -0.0047], ["Mg", "1a", 0.3232, 0.8434, 0.4232], ["Ti", "1a", 0.8179, 0.3208, 0.409], ["O", "1a", 0.1292, 0.644, 0.3057], ["O", "1a", 0.144, 0.1694, 0.2811], ["O", "1a", 0.1557, 0.6868, 0.8373], ["O", "1a", 0.6428, 0.646, 0.3012], ["O", "1a", 0.6451, 0.1497, 0.2929], ["O", "1a", 0.6525, 0.1139, 0.7907]], "relaxed_in": "r²SCAN", "starting_structure": "a calculated one from the Alexandria database"}, "ground_state": {"method": "r²SCAN", "program": "dft", "energy_above_hull_meV_per_atom": 25, "magnetic_order": "none"}, "notes_on_the_results": {"notes": ["Every transition is moved up by 0.81 eV, which makes the least direct gap 3.95 eV, as in HSE06. The band gap in HSE06 is 3.34 eV, and without phonons nothing is absorbed between the two.", "The transition across r²SCAN's least direct gap, at the zone-boundary point k = (0, 0, 0.5), is weak: its Kane energy 2|p|²/m is 0.02 eV, as a mean over polarisations. The first transition at that point whose mean Kane energy is 1 eV or more lies 0.52 eV higher.", "Direct absorption that is under 1 per μm, but can still matter in a thick piece, begins at the least direct gap of 3.95 eV.", "Some polarisation reaches 1 per μm at 4.36 eV, and at 4.50 eV all of them do, a spread of 0.14 eV. The first polarisation lies at 40° from b and the last at 40° from a, 89° apart.", "Up to 11 eV, the mean ε₂, smoothed by 0.1 eV, has peaks of 8.1 at 7.4 eV and 7.4 at 8.3 eV.", "Spin–orbit coupling, which is left out, narrows the least direct gap by 0.27 eV, and may move the onsets by as much.", "The remaining notes are on the crystal's structure and ground state.", "Another structure of this formula, one from the Materials Project in space group R3, lies 11 meV per atom below the crystal.", "Without spin–orbit coupling, a wide gap in r²SCAN of an oxide of Bi is typically within about 10% of the measured edge of absorption."]}, "run_times": {"this_property": ["HSE06 single point with band energies (10 atoms, 80 k-points, bands at 4 k-points): 20 s on 16 vCPUs (AMD EPYC).", "r²SCAN single point with independent-particle optics (10 atoms, 5×5×5 k-mesh, 80 bands, k·p interpolation between the k-points): 51 s on 4 vCPUs (AMD EPYC).", "r²SCAN single point with independent-particle optics (10 atoms, 5×5×5 k-mesh, 1 k-point for the optics, 22 empty bands): 24 s on 4 vCPUs (AMD EPYC).", "Together these used 10 vCPU-minutes."]}}